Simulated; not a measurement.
{"material": "InP/Zn₀.₄₃₇₅Mg₀.₅₆₂₅Se on InP(110)", "family": "junctions between semiconductors of different families", "design": {"substrate": "InP", "face": "110", "first": "InP", "second": "Zn0.4375Mg0.5625Se"}, "junction": "InP/Zn₀.₄₃₇₅Mg₀.₅₆₂₅Se on InP(110)", "substrate": "InP", "face": "110", "method": "VASP. Each layer is strained to the substrate's lattice and relaxed in r²SCAN+rVV10. Its band edges are HSE06's, plus the shift that spin–orbit coupling gives the valence edge in r²SCAN. A superlattice of the two, relaxed in r²SCAN, lines them up. An alloy's conduction edge is the centre of its lowest unfolded valley. Its valence edge comes from the centre of its cell's three top levels, split again by the standard three-band formula, with its parents' calculated splitting under this strain and the cell's own strength of spin–orbit coupling.", "check_against_measurements": {"summary": "Against 14 measured junctions between families, the barrier for holes missed by 0.38 eV on average and by up to 0.75. Ten have germanium or its tin alloy as one side, six of them from one laboratory, and all ten steps came out too large in size. Only two join a III–V to a II–VI, and both came out about 0.2 eV too small. The other two, with silicon and copper chloride, came out 0.6 eV too small, and silicon-rich layers were left out of these rules after that was seen. Ten were measured on (001), where the offset depends on the interface's make-up, and all were calculated on (110). Barriers for electrons missed by 0.34 on average, their changes were no better than predicting none, and the gaps weren't scored.", "properties": {"barrier for holes": {"bar": "missed, with values 0.38 eV off on average against a bar of 0.34, though its error in a change is 0.17 where predicting no change has 0.49", "least_change_taken_as_resolved": "0.65 eV"}}, "failed": {"barrier for electrons": "an error in a change of 0.34 eV, against a bar of 0.17 and 0.33 for predicting no change"}}, "limits": "The atoms are at rest and the interfaces abrupt. Each layer is taken as coherent and uniform, whether or not it could be grown so. This method's gaps are mostly too small, by up to about 0.3 eV in cubic III–V compounds, 0.5 in cubic II–VI ones and 0.9 in ZnO, so it can close a narrow gap that is really open. Real interfaces between families mix and dope each other, which is left out. Against the centre of the top levels in cells of 256 atoms, in r²SCAN without spin–orbit coupling, an alloy's valence edge was mostly within 0.04 eV, but up to 0.12 too low in alloys of very unlike anions, whose highest, partly localised level lay up to 0.18 above it. The small cell also mixes the valleys, so the conduction edge can lie 0.3 eV above the cell's lowest level, and is then uncertain by about 0.1.", "definition": "A barrier is the step in energy that a carrier meets in passing from the first layer into the second, as the mean of the superlattice's two interfaces. For electrons it is the second layer's conduction edge less the first's, and for holes the first layer's valence edge less the second's.", "barriers_eV": {"HSE06": {"electrons": 0.47, "holes": 0.993}, "HSE06 with spin–orbit coupling": {"electrons": 0.47, "holes": 0.933}}, "alignment_as_calculated": "of type I, with both carriers in the first layer, though its smaller barrier is near enough to zero for the method's error to change the type", "first_layer": {"material": "InP", "cell": "four atoms", "unstrained_a_by_Vegards_law_A": 5.885, "mean_strain_in_plane_percent": 0.0, "strain_along_growth_axis_percent": -0.0, "mean_tensile_stress_in_plane_GPa": -0.0, "mean_bond_lengths_A": {"In–P": 2.548}, "band_gap_eV": {"HSE06": 1.411, "HSE06 with spin–orbit coupling": 1.384}, "HSE06_valleys_above_conduction_edge_eV": {"Γ": [0.0], "L": [0.81, 0.81, 0.81, 0.81], "X": [0.97, 0.97, 0.97], "Δ": [1.04, 1.04, 1.04]}, "r2SCAN_splitting_of_top_two_valence_bands_eV": 0.0, "structure_before_relaxing": {"cell_A": [[4.161, 0.0, 0.0], [0.0, 5.885, 0.0], [0.0, 0.0, 4.161]], "symbols": ["In", "P", "In", "P"], "positions_A": [[0.0, 0.0, 1.04], [0.0, 1.471, 3.121], [2.081, 2.942, 3.121], [2.081, 4.414, 1.04]]}, "structure_after_relaxing": {"cell_A": [[4.161, 0.0, 0.0], [0.0, 5.885, 0.0], [0.0, 0.0, 4.161]], "symbols": ["In", "P", "In", "P"], "positions_A": [[0.0, 0.0, 1.04], [0.0, 1.471, 3.121], [2.081, 2.942, 3.121], [2.081, 4.414, 1.04]]}}, "second_layer": {"material": "Zn0.4375Mg0.5625Se", "cell": "one special quasirandom structure of 32 atoms", "unstrained_a_by_Vegards_law_A": 5.809, "mean_strain_in_plane_percent": 1.31, "strain_along_growth_axis_percent": -1.08, "mean_tensile_stress_in_plane_GPa": 1.3, "mean_bond_lengths_A": {"Mg–Se": 2.57, "Zn–Se": 2.477}, "band_gap_eV": {"HSE06": 2.874, "HSE06 with spin–orbit coupling": 2.787}, "HSE06_valleys_above_conduction_edge_eV": {"Γ": [0.0], "X": [1.1, 1.11, 1.08], "Δ": [1.27, 1.27, 1.24], "L": [1.29, 1.28, 1.51, 1.48]}, "splitting_of_top_two_valence_bands_from_its_parents_under_this_strain_eV": 0.1, "small_cells_own_highest_level_above_the_valence_edge_eV": -0.002, "structure_before_relaxing": {"cell_A": [[8.323, 0.0, 0.0], [0.0, 11.77, 0.0], [0.0, 0.0, 8.151]], "symbols": ["Zn", "Se", "Zn", "Se", "Mg", "Se", "Mg", "Se", "Zn", "Se", "Zn", "Se", "Mg", "Se", "Zn", "Se", "Zn", "Se", "Mg", "Se", "Mg", "Se", "Mg", "Se", "Mg", "Se", "Zn", "Se", "Mg", "Se", "Mg", "Se"], "positions_A": [[0.0, 0.0, 1.019], [0.0, 1.471, 3.057], [2.081, 2.942, 3.057], [2.081, 4.414, 1.019], [0.0, 0.0, 5.095], [0.0, 1.471, 7.132], [2.081, 2.942, 7.132], [2.081, 4.414, 5.095], [0.0, 5.885, 1.019], [0.0, 7.356, 3.057], [2.081, 8.828, 3.057], [2.081, 10.299, 1.019], [0.0, 5.885, 5.095], [0.0, 7.356, 7.132], [2.081, 8.828, 7.132], [2.081, 10.299, 5.095], [4.161, 0.0, 1.019], [4.161, 1.471, 3.057], [6.242, 2.942, 3.057], [6.242, 4.414, 1.019], [4.161, 0.0, 5.095], [4.161, 1.471, 7.132], [6.242, 2.942, 7.132], [6.242, 4.414, 5.095], [4.161, 5.885, 1.019], [4.161, 7.356, 3.057], [6.242, 8.828, 3.057], [6.242, 10.299, 1.019], [4.161, 5.885, 5.095], [4.161, 7.356, 7.132], [6.242, 8.828, 7.132], [6.242, 10.299, 5.095]]}, "structure_after_relaxing": {"cell_A": [[8.323, 0.0, 0.0], [0.0, 11.77, 0.0], [0.0, 0.0, 8.126]], "symbols": ["Zn", "Se", "Zn", "Se", "Mg", "Se", "Mg", "Se", "Zn", "Se", "Zn", "Se", "Mg", "Se", "Zn", "Se", "Zn", "Se", "Mg", "Se", "Mg", "Se", "Mg", "Se", "Mg", "Se", "Zn", "Se", "Mg", "Se", "Mg", "Se"], "positions_A": [[0.028, -0.043, 1.04], [0.064, 1.46, 2.995], [2.06, 2.918, 3.006], [2.024, 4.449, 1.073], [0.011, -0.074, 5.052], [0.002, 1.382, 7.159], [2.071, 2.896, 7.144], [2.094, 4.354, 5.018], [0.03, 5.93, 1.04], [0.004, 7.45, 2.984], [2.071, 8.841, 3.007], [2.08, 10.31, 1.015], [0.037, 5.901, 5.052], [0.063, 7.374, 7.171], [2.062, 8.825, 7.152], [2.059, 10.173, 5.081], [4.135, -0.037, 1.043], [4.088, 1.481, 2.988], [6.252, 2.92, 3.015], [6.311, 4.517, 1.013], [4.118, -0.074, 5.049], [4.161, 1.397, 7.163], [6.253, 2.899, 7.143], [6.247, 4.43, 5.083], [4.15, 5.92, 1.042], [4.17, 7.508, 3.034], [6.263, 8.857, 3.012], [6.244, 10.389, 1.084], [4.148, 5.919, 5.049], [4.092, 7.427, 7.118], [6.244, 8.829, 7.162], [6.236, 10.25, 5.03]]}}, "superlattice_before_relaxing": {"cell_A": [[8.323, 0.0, 0.0], [0.0, 11.77, 0.0], [0.0, 0.0, 32.898]], "symbols": ["In", "P", "In", "P", "In", "P", "In", "P", "In", "P", "In", "P", "In", "P", "In", "P", "In", "P", "In", "P", "In", "P", "In", "P", "In", "P", "In", "P", "In", "P", "In", "P", "In", "P", "In", "P", "In", "P", "In", "P", "In", "P", "In", "P", "In", "P", "In", "P", "In", "P", "In", "P", "In", "P", "In", "P", "In", "P", "In", "P", "In", "P", "In", "P", "Zn", "Se", "Zn", "Se", "Mg", "Se", "Mg", "Se", "Zn", "Se", "Zn", "Se", "Mg", "Se", "Zn", "Se", "Zn", "Se", "Mg", "Se", "Mg", "Se", "Mg", "Se", "Mg", "Se", "Zn", "Se", "Mg", "Se", "Mg", "Se", "Zn", "Se", "Zn", "Se", "Mg", "Se", "Mg", "Se", "Zn", "Se", "Zn", "Se", "Mg", "Se", "Zn", "Se", "Zn", "Se", "Mg", "Se", "Mg", "Se", "Mg", "Se", "Mg", "Se", "Zn", "Se", "Mg", "Se", "Mg", "Se"], "positions_A": [[0.0, 0.0, 1.04], [0.0, 1.471, 3.121], [2.081, 2.942, 3.121], [2.081, 4.414, 1.04], [0.0, 0.0, 5.202], [0.0, 1.471, 7.282], [2.081, 2.942, 7.282], [2.081, 4.414, 5.202], [0.0, 0.0, 9.363], [0.0, 1.471, 11.444], [2.081, 2.942, 11.444], [2.081, 4.414, 9.363], [0.0, 0.0, 13.524], [0.0, 1.471, 15.605], [2.081, 2.942, 15.605], [2.081, 4.414, 13.524], [0.0, 5.885, 1.04], [0.0, 7.356, 3.121], [2.081, 8.828, 3.121], [2.081, 10.299, 1.04], [0.0, 5.885, 5.202], [0.0, 7.356, 7.282], [2.081, 8.828, 7.282], [2.081, 10.299, 5.202], [0.0, 5.885, 9.363], [0.0, 7.356, 11.444], [2.081, 8.828, 11.444], [2.081, 10.299, 9.363], [0.0, 5.885, 13.524], [0.0, 7.356, 15.605], [2.081, 8.828, 15.605], [2.081, 10.299, 13.524], [4.161, 0.0, 1.04], [4.161, 1.471, 3.121], [6.242, 2.942, 3.121], [6.242, 4.414, 1.04], [4.161, 0.0, 5.202], [4.161, 1.471, 7.282], [6.242, 2.942, 7.282], [6.242, 4.414, 5.202], [4.161, 0.0, 9.363], [4.161, 1.471, 11.444], [6.242, 2.942, 11.444], [6.242, 4.414, 9.363], [4.161, 0.0, 13.524], [4.161, 1.471, 15.605], [6.242, 2.942, 15.605], [6.242, 4.414, 13.524], [4.161, 5.885, 1.04], [4.161, 7.356, 3.121], [6.242, 8.828, 3.121], [6.242, 10.299, 1.04], [4.161, 5.885, 5.202], [4.161, 7.356, 7.282], [6.242, 8.828, 7.282], [6.242, 10.299, 5.202], [4.161, 5.885, 9.363], [4.161, 7.356, 11.444], [6.242, 8.828, 11.444], [6.242, 10.299, 9.363], [4.161, 5.885, 13.524], [4.161, 7.356, 15.605], [6.242, 8.828, 15.605], [6.242, 10.299, 13.524], [0.028, 11.727, 17.686], [0.064, 1.46, 19.64], [2.06, 2.918, 19.652], [2.024, 4.449, 17.718], [0.011, 11.696, 21.697], [0.002, 1.382, 23.804], [2.071, 2.896, 23.789], [2.094, 4.354, 21.663], [0.03, 5.93, 17.686], [0.004, 7.45, 19.629], [2.071, 8.841, 19.652], [2.08, 10.31, 17.661], [0.037, 5.901, 21.698], [0.063, 7.374, 23.816], [2.062, 8.825, 23.798], [2.059, 10.173, 21.727], [4.135, 11.733, 17.688], [4.088, 1.481, 19.634], [6.252, 2.92, 19.66], [6.311, 4.517, 17.658], [4.118, 11.696, 21.694], [4.161, 1.397, 23.808], [6.253, 2.899, 23.788], [6.247, 4.43, 21.728], [4.15, 5.92, 17.687], [4.17, 7.508, 19.679], [6.263, 8.857, 19.658], [6.244, 10.389, 17.729], [4.148, 5.919, 21.695], [4.092, 7.427, 23.763], [6.244, 8.829, 23.808], [6.236, 10.25, 21.676], [0.028, 11.727, 25.812], [0.064, 1.46, 27.766], [2.06, 2.918, 27.778], [2.024, 4.449, 25.844], [0.011, 11.696, 29.824], [0.002, 1.382, 31.93], [2.071, 2.896, 31.915], [2.094, 4.354, 29.789], [0.03, 5.93, 25.812], [0.004, 7.45, 27.755], [2.071, 8.841, 27.778], [2.08, 10.31, 25.787], [0.037, 5.901, 29.824], [0.063, 7.374, 31.942], [2.062, 8.825, 31.924], [2.059, 10.173, 29.853], [4.135, 11.733, 25.814], [4.088, 1.481, 27.76], [6.252, 2.92, 27.786], [6.311, 4.517, 25.784], [4.118, 11.696, 29.821], [4.161, 1.397, 31.934], [6.253, 2.899, 31.915], [6.247, 4.43, 29.854], [4.15, 5.92, 25.813], [4.17, 7.508, 27.806], [6.263, 8.857, 27.784], [6.244, 10.389, 25.856], [4.148, 5.919, 29.821], [4.092, 7.427, 31.89], [6.244, 8.829, 31.934], [6.236, 10.25, 29.802]]}, "superlattice_after_relaxing": {"cell_A": [[8.323, 0.0, 0.0], [0.0, 11.77, 0.0], [0.0, 0.0, 32.898]], "symbols": ["In", "P", "In", "P", "In", "P", "In", "P", "In", "P", "In", "P", "In", "P", "In", "P", "In", "P", "In", "P", "In", "P", "In", "P", "In", "P", "In", "P", "In", "P", "In", "P", "In", "P", "In", "P", "In", "P", "In", "P", "In", "P", "In", "P", "In", "P", "In", "P", "In", "P", "In", "P", "In", "P", "In", "P", "In", "P", "In", "P", "In", "P", "In", "P", "Zn", "Se", "Zn", "Se", "Mg", "Se", "Mg", "Se", "Zn", "Se", "Zn", "Se", "Mg", "Se", "Zn", "Se", "Zn", "Se", "Mg", "Se", "Mg", "Se", "Mg", "Se", "Mg", "Se", "Zn", "Se", "Mg", "Se", "Mg", "Se", "Zn", "Se", "Zn", "Se", "Mg", "Se", "Mg", "Se", "Zn", "Se", "Zn", "Se", "Mg", "Se", "Zn", "Se", "Zn", "Se", "Mg", "Se", "Mg", "Se", "Mg", "Se", "Mg", "Se", "Zn", "Se", "Mg", "Se", "Mg", "Se"], "positions_A": [[-0.001, -0.086, 1.157], [0.003, 1.494, 3.143], [2.081, 2.975, 3.12], [2.081, 4.389, 1.014], [0.001, 0.022, 5.228], [0.003, 1.486, 7.312], [2.083, 2.958, 7.307], [2.082, 4.424, 5.223], [0.004, 0.015, 9.394], [0.004, 1.494, 11.472], [2.087, 2.963, 11.471], [2.084, 4.431, 9.389], [0.003, 0.029, 13.558], [0.004, 1.41, 15.694], [2.074, 2.867, 15.57], [2.088, 4.428, 13.563], [0.009, 5.826, 1.165], [-0.001, 7.386, 3.161], [2.08, 8.851, 3.111], [2.077, 10.241, 0.972], [0.001, 5.898, 5.234], [0.002, 7.372, 7.312], [2.083, 8.847, 7.289], [2.082, 10.318, 5.204], [0.004, 5.904, 9.397], [0.004, 7.364, 11.488], [2.085, 8.839, 11.463], [2.083, 10.31, 9.38], [0.004, 5.906, 13.587], [0.01, 7.34, 15.692], [2.085, 8.793, 15.552], [2.082, 10.33, 13.535], [4.159, -0.088, 1.152], [4.157, 1.492, 3.139], [6.242, 2.973, 3.109], [6.24, 4.412, 1.017], [4.163, 0.022, 5.228], [4.163, 1.486, 7.314], [6.244, 2.957, 7.301], [6.243, 4.42, 5.216], [4.163, 0.014, 9.398], [4.165, 1.486, 11.482], [6.244, 2.963, 11.459], [6.245, 4.433, 9.38], [4.167, 0.027, 13.579], [4.164, 1.43, 15.71], [6.256, 2.867, 15.551], [6.244, 4.427, 13.548], [4.15, 5.828, 1.173], [4.163, 7.389, 3.165], [6.243, 8.863, 3.132], [6.242, 10.264, 1.017], [4.164, 5.898, 5.232], [4.164, 7.375, 7.306], [6.245, 8.846, 7.305], [6.244, 10.319, 5.226], [4.163, 5.903, 9.385], [4.165, 7.365, 11.467], [6.245, 8.838, 11.468], [6.246, 10.313, 9.39], [4.166, 5.919, 13.568], [4.163, 7.368, 15.647], [6.248, 8.79, 15.562], [6.25, 10.325, 13.541], [0.021, 11.818, 17.596], [0.059, 1.454, 19.641], [2.057, 2.9, 19.665], [2.012, 4.448, 17.732], [0.02, 11.687, 21.685], [-0.005, 1.38, 23.782], [2.066, 2.882, 23.764], [2.082, 4.356, 21.655], [0.02, 5.977, 17.586], [-0.002, 7.433, 19.607], [2.065, 8.824, 19.668], [2.082, 10.374, 17.724], [0.02, 5.889, 21.672], [0.057, 7.36, 23.785], [2.061, 8.804, 23.786], [2.07, 10.172, 21.729], [4.141, 11.83, 17.605], [4.095, 1.484, 19.638], [6.255, 2.898, 19.665], [6.318, 4.497, 17.668], [4.133, 11.693, 21.68], [4.163, 1.399, 23.783], [6.253, 2.904, 23.769], [6.235, 4.428, 21.709], [4.155, 5.907, 17.656], [4.165, 7.488, 19.661], [6.259, 8.845, 19.626], [6.242, 10.406, 17.709], [4.136, 5.907, 21.68], [4.096, 7.412, 23.747], [6.246, 8.817, 23.764], [6.244, 10.245, 21.643], [0.025, 11.717, 25.785], [0.059, 1.447, 27.742], [2.057, 2.905, 27.733], [2.019, 4.438, 25.806], [0.025, 11.673, 29.788], [-0.003, 1.433, 31.85], [2.082, 2.932, 31.875], [2.08, 4.348, 29.733], [0.023, 5.917, 25.782], [-0.003, 7.438, 27.723], [2.07, 8.825, 27.767], [2.078, 10.296, 25.771], [0.023, 5.878, 29.771], [0.066, 7.372, 31.871], [2.067, 8.861, 31.974], [2.074, 10.153, 29.84], [4.133, 11.723, 25.78], [4.091, 1.473, 27.724], [6.251, 2.908, 27.754], [6.301, 4.507, 25.763], [4.13, 11.674, 29.762], [4.163, 1.423, 31.838], [6.238, 2.942, 31.895], [6.236, 4.427, 29.811], [4.139, 5.904, 25.794], [4.165, 7.485, 27.794], [6.254, 8.844, 27.74], [6.24, 10.374, 25.811], [4.131, 5.888, 29.801], [4.082, 7.381, 31.892], [6.238, 8.801, 31.887], [6.243, 10.233, 29.762]]}, "run_times": ["r²SCAN+rVV10 relaxation of a strained layer in VASP, 2 runs (4 to 32 atoms): 53 to 2,142 s each on 16 vCPUs (AMD EPYC, Intel Xeon).", "r²SCAN and HSE06 levels of a strained layer in VASP, 2 runs (4 to 32 atoms): 90 to 2,408 s each on 16 vCPUs (AMD EPYC, Intel Xeon).", "r²SCAN levels of a strained layer, without and with spin–orbit coupling, in VASP, 2 runs (4 to 32 atoms): 52 to 533 s each on 16 vCPUs (Intel Xeon).", "r²SCAN relaxation of the superlattice in VASP (128 atoms): 3,059 s on 60 vCPUs (AMD EPYC)."]}